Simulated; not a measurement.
{"formula": "RbAuO", "space_group": "I4/mmm", "property": "infrared spectrum", "method": {"name": "r²SCAN, from the harmonic vibrations at Γ and the Born charges", "program": "dft", "known_error": "In our tests of r²SCAN on 200 measured infrared and Raman lines of 41 crystals, half of the frequencies were within 1.6% and nine in ten within 7%, soft ones worst, but no intensity was compared with a measurement."}, "notes": ["Only a few kinds of bond are examined in naming a mode's motion, so it may also stretch others.", "The lines are at their harmonic, transverse frequencies. Stability away from Γ wasn't calculated. Intensities are areas, averaged over directions and for a mole of the formula as it's written. A relative one has the largest as 100, and is null where symmetry forbids the line. Brackets give the direction of the field that is absorbed. Only the main shares of the kinetic energy are given.", "The values leave out spin–orbit coupling.", "The remaining notes are on the crystal's structure and ground state.", "In our tests on compounds of Rh, Ir, Pd, Pt or Au with oxygen or a halogen, the gap in r²SCAN was typically 30 to 50% narrower than HSE06's, which may itself be too wide."], "structure": {"cell": {"a": 9.953, "c": 5.833}, "sites": [["Rb", "8i", 0.3063, 0, 0], ["Au", "8h", 0.3506, 0.3506, 0], ["O", "8j", 0.2116, 0.5, 0]], "relaxed_in": "r²SCAN", "starting_structure": "a calculated one from the Materials Project"}, "values": {"infrared_active_lines": 7, "strongest_line_cm-1": 529, "its_intensity_km_per_mol": 402, "total_intensity_km_per_mol": 566, "highest_polar_longitudinal_frequency_cm-1": 565, "lines": [{"frequency_cm-1": 35, "symmetry": "Eg", "relative_intensity": null, "raman_active": true, "kinetic_energy": "Au 71%, Rb 22%", "motion": "turns Au₄O₄ groups"}, {"frequency_cm-1": 53, "symmetry": "A2g", "relative_intensity": null, "raman_active": false, "kinetic_energy": "Au 80%", "motion": "turns Au₄O₄ groups"}, {"frequency_cm-1": 54, "symmetry": "B1g", "relative_intensity": null, "raman_active": true, "kinetic_energy": "Rb 73%, Au 23%"}, {"frequency_cm-1": 65, "symmetry": "B2g", "relative_intensity": null, "raman_active": true, "kinetic_energy": "Au 87%", "motion": "bends Au₄O₄ groups"}, {"frequency_cm-1": 69, "symmetry": "Eu (⊥ c)", "relative_intensity": 4, "raman_active": false, "kinetic_energy": "Rb 85%"}, {"frequency_cm-1": 76, "symmetry": "B1u", "relative_intensity": null, "raman_active": false, "kinetic_energy": "Au 100%", "motion": "bends Au₄O₄ groups"}, {"frequency_cm-1": 77, "symmetry": "A2g", "relative_intensity": null, "raman_active": false, "kinetic_energy": "Rb 91%"}, {"frequency_cm-1": 91, "symmetry": "A2u (∥ c)", "relative_intensity": 6, "raman_active": false, "kinetic_energy": "Rb 70%, Au 30%"}, {"frequency_cm-1": 93, "symmetry": "Eu (⊥ c)", "relative_intensity": 7, "raman_active": false, "kinetic_energy": "Rb 81%, Au 18%"}, {"frequency_cm-1": 93, "symmetry": "A1g", "relative_intensity": null, "raman_active": true, "kinetic_energy": "Rb 100%"}, {"frequency_cm-1": 94, "symmetry": "Eg", "relative_intensity": null, "raman_active": true, "kinetic_energy": "Rb 75%, Au 25%"}, {"frequency_cm-1": 94, "symmetry": "B2u", "relative_intensity": null, "raman_active": false, "kinetic_energy": "Rb 89%"}, {"frequency_cm-1": 100, "symmetry": "B1g", "relative_intensity": null, "raman_active": true, "kinetic_energy": "Au 63%, Rb 27%", "motion": "bends Au₄O₄ groups"}, {"frequency_cm-1": 101, "symmetry": "B2g", "relative_intensity": null, "raman_active": true, "kinetic_energy": "Rb 87%"}, {"frequency_cm-1": 115, "symmetry": "A1g", "relative_intensity": null, "raman_active": true, "kinetic_energy": "Au 100%", "motion": "bends Au₄O₄ groups"}, {"frequency_cm-1": 128, "symmetry": "Eu (⊥ c)", "relative_intensity": 0, "raman_active": false, "kinetic_energy": "Au 90%", "motion": "bends Au₄O₄ groups"}, {"frequency_cm-1": 177, "symmetry": "B2u", "relative_intensity": null, "raman_active": false, "kinetic_energy": "O 89%", "motion": "bends Au₄O₄ groups"}, {"frequency_cm-1": 244, "symmetry": "Eg", "relative_intensity": null, "raman_active": true, "kinetic_energy": "O 93%", "motion": "bends Au₄O₄ groups"}, {"frequency_cm-1": 295, "symmetry": "A2u (∥ c)", "relative_intensity": 9, "raman_active": false, "kinetic_energy": "O 95%", "motion": "bends Au₄O₄ groups"}, {"frequency_cm-1": 482, "symmetry": "A2g", "relative_intensity": null, "raman_active": false, "kinetic_energy": "O 88%", "motion": "stretches Au–O antisymmetrically"}, {"frequency_cm-1": 498, "symmetry": "B1g", "relative_intensity": null, "raman_active": true, "kinetic_energy": "O 86%", "motion": "stretches Au–O"}, {"frequency_cm-1": 505, "symmetry": "Eu (⊥ c)", "relative_intensity": 14, "raman_active": false, "kinetic_energy": "O 98%", "motion": "stretches Au–O"}, {"frequency_cm-1": 529, "symmetry": "Eu (⊥ c)", "relative_intensity": 100, "raman_active": false, "kinetic_energy": "O 91%", "motion": "stretches Au–O antisymmetrically"}, {"frequency_cm-1": 533, "symmetry": "B2g", "relative_intensity": null, "raman_active": true, "kinetic_energy": "O 100%", "motion": "stretches Au–O"}, {"frequency_cm-1": 550, "symmetry": "A1g", "relative_intensity": null, "raman_active": true, "kinetic_energy": "O 100%", "motion": "stretches Au–O symmetrically"}]}, "ground_state": {"method": "r²SCAN", "program": "dft", "energy_above_hull_meV_per_atom": 0, "magnetic_order": "none"}, "notes_on_the_results": {"notes": ["By symmetry, the optical modes are 3A1g + 3B1g + 3B2g + 3Eg, seen in Raman spectra alone; 2A2u + 5Eu, seen in infrared spectra alone; and 3A2g + B1u + 2B2u, seen in neither.", "The Born charges, as means over directions and each element's atoms, are 1.30 for Rb, 0.23 for Au and −1.53 for O. A line's dipole needn't follow from the mean Born charges, since their principal values run from −0.64 to 1.95 for Au and from −1.94 to −0.77 for O."]}, "run_times": {"this_property": ["r²SCAN DFPT Γ-point phonons, permittivity and Born charges with their ground state (12 atoms, 48 k-points, further k-points of its own for the field's response): 32 s on 16 vCPUs (AMD EPYC)."]}}